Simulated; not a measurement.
{"formula": "MnPd2Ag", "space_group": "I4/mmm", "property": "plasma frequency and Fermi velocity", "method": {"name": "r²SCAN", "program": "The DFT code and BoltzTraP2 26.3.1", "known_error": "In our tests on 28 metals, its plasma frequencies missed the measured ones by 13% in the median and were mostly too high, most of all in the magnets Fe and FeSn, at 1.7 and 2.6 times the measured."}, "notes": ["BoltzTraP2 interpolated the bands from 160 irreducible k-points. The sums over the Fermi surface are at 300 K, without spin–orbit coupling. The plasma frequency is Drude's, unscreened. All electrons are taken to have one mean free path λ, which isn't calculated. Correlations that make electrons heavier are left out.", "These are the figures of the magnetic order that is given, and can change much with that order.", "The remaining notes are on the crystal's structure and ground state.", "r²SCAN can give a metal moments that are too large, or that the real one lacks, and can choose the wrong order."], "caution": "The crystal's structure or ground state is in some doubt; see the notes after the results.", "values": {"plasma_frequency_eV": 5.26, "rms_fermi_velocity_1e5_m_per_s": 7.28, "resistivity_times_mean_free_path_1e-16_ohm_m2": 13.4, "lowest_plasma_frequency_eV": 5.22, "highest_plasma_frequency_eV": 5.35, "resistivity_times_mean_free_path_along_best_axis_1e-16_ohm_m2": 12.4, "resistivity_times_mean_free_path_along_worst_axis_1e-16_ohm_m2": 14.0}, "structure": {"cell": {"a": 4.1, "c": 7.382}, "sites": [["Mn", "2a", 0, 0, 0], ["Pd", "4d", 0, 0.5, 0.25], ["Ag", "2b", 0, 0, 0.5]], "relaxed_in": "r²SCAN", "starting_structure": "a calculated one from the Alexandria database"}, "ground_state": {"method": "r²SCAN", "program": "dft", "energy_above_hull_meV_per_atom": 45, "magnetic_order": "antiferromagnetic"}, "notes_on_the_results": {"notes": ["The plasma frequency is 5.22 eV in the ab plane and 5.35 along c, with a root mean square of 5.26. On their own k-mesh, these sums have 0.31 states per eV and atom at the Fermi level.", "The resistivity times λ is 14.0 × 10⁻¹⁶ Ω m² in the ab plane and 12.4 along c, with a harmonic mean of 13.4.", "The remaining notes are on the crystal's structure and ground state.", "The crystal's relaxation began in space group Fm-3m with 4 atoms in the primitive cell, and didn't keep that symmetry.", "Against the structure on which the magnetic orders were first compared, the lowest one's relaxation strains the crystal by up to 16.0%."]}, "run_times": {"this_property": ["r²SCAN single point with band energies, 3 runs (8 atoms, 2,048 k-points, spin-polarised): from 26 s (bands at 160 k-points) to 43 s (bands at 320 k-points) on 16 vCPUs (Intel Xeon), summing to 98 s.", "BoltzTraP2, band interpolation and Boltzmann transport, 2 runs (8 atoms, 10 bands): 18 s (72 irreducible k-points) and 19 s (160 irreducible k-points) on 4 vCPUs (Intel Xeon).", "Together these used 29 vCPU-minutes."]}}